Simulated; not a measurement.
{"formula": "SrBi2O6", "space_group": "P6_3/mcm", "property": "electric field gradients and quadrupole couplings", "method": {"name": "r²SCAN", "program": "dft", "known_error": "In our tests on 74 crystals, 83 quadrupole couplings of various elements lay typically 10% from the measured ones, and within 25% four times in five, though small ones can be far off."}, "notes": ["The gradients are for atoms at rest. Vzz is the tensor's principal value of largest size. A coupling is the size of eQVzz/h, for the isotope's tabulated quadrupole moment Q (Stone, IAEA, INDC(NDS)-0833, 2021, and for Bi arXiv:2503.19488). The gradients are calculated with harder PAW data than usual, which can change the gradients at elements other than Bi by about a tenth.", "Spin–orbit coupling is left out, which can move the gradients at and beside Bi. In our tests it moved some heavy elements' by next to nothing, and Bi's in Bi₂Se₃ by over half.", "The remaining notes are on the crystal's structure and ground state.", "The gap in r²SCAN is typically 20 to 30% too narrow, by our tests."], "caution": "The crystal's structure or ground state is in some doubt; see the notes after the results.", "structure": {"cell": {"a": 5.547, "c": 10.947}, "sites": [["Sr", "2a", 0, 0, 0.25], ["Bi", "4d", "1/3", "2/3", 0], ["O", "12k", 0.3694, 0, 0.1068]], "relaxed_in": "r²SCAN", "starting_structure": "a guess, made by putting other elements into another crystal's structure, and relaxing or resizing it with learned potentials"}, "values": {"sites": {"Sr": {"Vzz_1e21_V_per_m2": -3.69, "asymmetry": 0.0, "isotope": "87Sr", "quadrupole_coupling_size_MHz": 27.2, "highest_NQR_line_MHz": 4.54}, "Bi": {"Vzz_1e21_V_per_m2": 11.1, "asymmetry": 0.0, "Vzz_axis": "along c", "isotope": "209Bi", "quadrupole_coupling_size_MHz": 113, "highest_NQR_line_MHz": 18.9}, "O": {"Vzz_1e21_V_per_m2": -10.5, "asymmetry": 0.71, "isotope": "17O", "quadrupole_coupling_size_MHz": 6.53, "highest_NQR_line_MHz": 1.81}}}, "ground_state": {"method": "r²SCAN", "program": "dft", "energy_above_hull_meV_per_atom": 31, "magnetic_order": "none"}, "notes_on_the_results": {"notes": ["By Löwdin's projections, Bi's p orbital along the axis of Vzz holds 0.54 electrons, and the two across it 0.57 each on average. These counts move charge from anions to cations, so they compare only between sites with like neighbours, and to about 0.03 electron. In our tests an imbalance of under 0.2 electron followed the gradient poorly.", "The remaining notes are on the crystal's structure and ground state.", "Another structure of this formula, a measured one (COD 1544910) in space group P-31m, lies 10 meV per atom below the crystal."]}, "run_times": {"this_property": ["r²SCAN single point with electric field gradients (18 atoms, 196 k-points, 800 eV cutoff): 21 s on 4 vCPUs (AMD EPYC).", "r²SCAN single point (18 atoms, 196 k-points): 17 s on 4 vCPUs (AMD EPYC).", "Together these used 2.5 vCPU-minutes."]}}